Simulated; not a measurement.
{"formula": "Ta2Ir2GaSb", "space_group": "I-42d", "property": "electronic permittivity and Born charges", "method": {"name": "HSE06 perturbation theory, with the ions held, on the structure from r²SCAN", "program": "dft", "known_error": "In our tests of HSE06 on 19 crystals without moments, the electronic permittivity was typically 2% from the measured one, and at worst 35% too low."}, "notes": ["The indices and the reflectance, at normal incidence, hold well below the gap and above the vibrations, and the polarisability is by Clausius and Mossotti's relation. A single permittivity is a mean over directions, and the single index and the reflectance follow from the mean electronic permittivity. The principal indices are listed lowest first, and the birefringence is their spread.", "Tensors have x along a and y in the plane of a and b, and a Born tensor is that of the atom at its site's listed position, with a row for each direction of the field.", "The structure's stability wasn't tested in HSE06.", "The values leave out spin–orbit coupling.", "The remaining notes are on the crystal's structure and ground state.", "In an intermetallic compound, boride, carbide or silicide of a transition metal, the gap in r²SCAN can be too wide as well as too narrow."], "caution": "Some of these results are doubtful; see the notes after them.", "values": {"electronic_permittivity": 15.5, "refractive_index": 3.94, "principal_refractive_indices": [3.938, 3.946, 3.946], "birefringence": 0.008, "reflectance_below_the_gap": 0.354, "electronic_polarisability_Å3_per_formula_unit": 22.4, "electronic_permittivity_tensor": [[15.6, 0, 0], [0, 15.6, 0], [0, 0, 15.5]], "born_charges_e": [{"site": "Ta", "mean": 4.29, "tensor": [[4.49, 0.37, 0], [0.42, 4.14, 0], [0, 0, 4.24]]}, {"site": "Ir", "mean": -6.14, "tensor": [[-6.16, 0, 0], [0, -6.16, 0.03], [0, -0.23, -6.1]]}, {"site": "Ga", "mean": 1.64, "tensor": [[1.67, 0.11, 0], [-0.11, 1.67, 0], [0, 0, 1.59]]}, {"site": "Sb", "mean": 2.07, "tensor": [[2.03, -0.17, 0], [0.17, 2.03, 0], [0, 0, 2.15]]}]}, "structure": {"cell": {"a": 6.103, "c": 12.18}, "sites": [["Ta", "8c", 0, 0, 0.2446], ["Ir", "8d", 0.247, 0.25, 0.125], ["Ga", "4a", 0, 0, 0], ["Sb", "4b", 0, 0, 0.5]], "relaxed_in": "r²SCAN", "starting_structure": "a calculated one from the Open Quantum Materials Database"}, "ground_state": {"method": "r²SCAN", "program": "dft", "energy_above_hull_meV_per_atom": 0, "magnetic_order": "none"}, "notes_on_the_results": {"notes": ["Those differ slightly, which adds to the error of any difference between the runs, and can by itself fail a check.", "The field's first k-mesh was too coarse, so HSE06's response is from a finer one.", "Where the gap without exact exchange is narrow or closed, as it is here, HSE06's electronic permittivity can be far off."]}, "run_times": {"this_property": ["HSE06 single point (12 atoms, 32 k-points): 27 s on 16 vCPUs (Intel Xeon).", "HSE06 DFPT permittivity and Born charges with their ground state (12 atoms, 32 k-points): 15 min on 16 vCPUs (Intel Xeon).", "r²SCAN DFPT permittivity and Born charges with their ground state (12 atoms, 32 k-points): 5.8 min on 4 vCPUs (Intel Xeon).", "r²SCAN DFPT permittivity and Born charges with their ground state (12 atoms, 5×5×5 k-mesh, further k-points of its own for the field's response): 32 s on 16 vCPUs (AMD EPYC).", "HSE06 DFPT permittivity and Born charges with their ground state (12 atoms, 147 k-points, further k-points of its own for the field's response): 6.7 min on 32 vCPUs (Intel Xeon).", "Together these used 8.2 vCPU-hours."]}}